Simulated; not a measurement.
{"formula": "CaLu2S4", "space_group": "Pnma", "property": "orbital make-up of the electronic states", "method": {"name": "r²SCAN, with Löwdin's projections of the states", "program": "our DFT code", "known_error": "In our tests on 61 crystals, our DFT code and VASP agreed within 0.05 eV on a centre and 1 point on a share nine times in ten, but another choice of orbitals often changes a share by 10 to 60% of itself, and typically moves a centre by 0.1 eV, or by 0.3 for an early metal's d and 0.7 for a metal's p."}, "notes": ["Our DFT code projects the states on free atoms' orbitals, made orthogonal by Löwdin's method, and our own script averages over energy, so counts and shares are approximate.", "A shell's centre is the mean energy of the middle 80% of its filled states, over all its element's atoms, and its marks are the means around their 10% and 90% points. Its count includes its share of the bonds, so a formally empty shell has one too.", "Energies are from the valence-band top, and states are counted down to −12 eV, or −17 for Lu 5d and S 3p. A shell may have gaps between its marks, so its centre is a mean and needn't be a level. Weight in a distant band can pull a mark far out, and the centre too.", "The shares of the highest filled and the lowest empty state are means over any states that are degenerate with them. Those within 0.3 eV can differ, since a flatter band nearby can outweigh that state.", "The rest of the states lies in shells that aren't named, such as most elements' outer s, or in no orbital, as between the atoms. Most metals' empty p shells aren't projected on, so their neighbours' counts and shares take in part of that weight.", "The empty d shell of Ca is projected on for the shares, and not for the counts.", "The d shells of Ca and Lu are wide enough to take in part of the neighbours' states, so their weight in the filled states can be too high.", "r²SCAN puts Lu's filled 4f levels too high, so their centre is too shallow.", "These states are calculated without spin–orbit coupling, which would split Lu 4f.", "The remaining notes are on the crystal's structure and ground state.", "The gap in r²SCAN is typically 20 to 30% too narrow, by our tests."], "caution": "The crystal's structure or ground state is in some doubt; see the notes after the results.", "structure": {"cell": {"a": 12.756, "b": 3.824, "c": 12.949}, "sites": [["Ca", "4c", 0.1309, 0.25, 0.0841], ["Lu", "4c", 0.3522, 0.25, 0.2983], ["Lu", "4c", 0.3934, 0.25, 0.9179], ["S", "4c", 0.0317, 0.25, 0.8815], ["S", "4c", 0.2414, 0.25, 0.4739], ["S", "4c", 0.2833, 0.25, 0.7393], ["S", "4c", 0.4661, 0.25, 0.1186]], "relaxed_in": "r²SCAN", "starting_structure": "a measured one from the Crystallography Open Database"}, "values": {"filled_shells": {"Lu 5d": {"electrons_per_atom": 1.8, "centre_eV": null, "lower_mark_eV": null, "upper_mark_eV": -1.4}, "Lu 4f": {"electrons_per_atom": 14.0, "centre_eV": -3.94, "lower_mark_eV": -4.0, "upper_mark_eV": -3.8}, "S 3p": {"electrons_per_atom": 4.9, "centre_eV": -2.11, "lower_mark_eV": -3.7, "upper_mark_eV": -0.8}}, "shares_within_0.3_eV_of_the_valence_band_top_percent": {"S 3p": 92, "Lu 5d": 3, "Ca 3d": 2, "Lu 4f": 2, "the rest": 2}, "shares_within_0.3_eV_of_the_conduction_band_bottom_percent": {"Lu 5d": 59, "Ca 3d": 28, "S 3p": 6, "the rest": 8}, "shares_of_the_highest_filled_state_percent": {"S 3p": 94, "Lu 4f": 2, "Ca 3d": 2, "Lu 5d": 1, "the rest": 2}, "shares_of_the_lowest_empty_state_percent": {"Lu 5d": 59, "Ca 3d": 30, "S 3p": 4, "the rest": 8}}, "ground_state": {"method": "r²SCAN", "program": "our DFT code", "energy_above_hull_meV_per_atom": 0, "magnetic_order": "none"}, "notes_on_the_results": {"notes": ["Part of Lu 5d lies far down, among the s bands, which pull its lower mark down to −11.9 eV, and can pull its centre too, which comes out at −3.91 eV, so neither is given as a value.", "The remaining notes are on the crystal's structure and ground state.", "Learned potentials relaxed some other structures of this formula and put them higher, and DFT didn't calculate them, so one may still be lower."]}, "run_times": {"this_property": ["Our DFT code, r²SCAN single point with density of states, 2 runs (28 atoms, 63 k-points, 375-point k-mesh for the density of states): 87 s to 1.7 min each on 16 vCPUs (AMD EPYC).", "Of these, the runs added for the analysis of the shells (methods run: r²SCAN) used 23 vCPU-minutes.", "Of these, the runs added for the analysis of the band edges (methods run: r²SCAN) used 27 vCPU-minutes.", "A calculation may also rest on runs that weren't added for it."]}}